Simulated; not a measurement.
{"formula": "Tb5Ni2In4", "space_group": "Pbam", "property": "Bader charges", "method": {"name": "r²SCAN, with Bader's analysis of the density", "program": "our DFT code", "known_error": "In our tests on ten compounds of lanthanides with 4f in the core, our DFT code's charge on the lanthanide was 0.03 to 0.08 e higher than VASP's, and no other element's differed by more."}, "notes": ["Sites are numbered by element in the order of the structure's list, and are given only where an element's atoms differ by 0.05 e or more.", "A Bader charge is not an oxidation state: in a salt it's usually smaller, and in an alloy it also counts how the atoms share the space.", "Our own script averages the atoms' charges, and gives any maximum of the density on a bond between two like atoms of a non-metal or metalloid to those atoms.", "Electrons between the atoms, as in an electride, count as an atom's unless the density has a maximum there.", "The remaining notes are on the crystal's structure and ground state.", "Tb is calculated as trivalent, with its 4f electrons held in the core, so their moment and levels are left out. Its PAW file is pslibrary's, regenerated with an added f projector that was set by agreement with VASP."], "structure": {"cell": {"a": 7.952, "b": 17.916, "c": 3.603}, "sites": [["Tb", "2a", 0, 0, 0], ["Tb", "4g", 0.116, 0.4127, 0], ["Tb", "4g", 0.2456, 0.2225, 0], ["Ni", "4h", 0.0232, 0.3046, 0.5], ["In", "4h", 0.0706, 0.8479, 0.5], ["In", "4h", 0.2077, 0.5709, 0.5]], "relaxed_in": "r²SCAN", "starting_structure": "a calculated one from the Materials Project"}, "values": {"mean_charges_e": {"Tb": 1.33, "Ni": -1.28, "In": -1.02}, "charges_of_unlike_sites_e": {"Tb1": 1.24, "Tb2": 1.28, "Tb3": 1.42, "In1": -0.94, "In2": -1.1}, "mean_basin_volumes_Å3": {"Tb": 19.0, "Ni": 20.6, "In": 30.1}}, "ground_state": {"method": "r²SCAN", "program": "our DFT code", "energy_above_hull_meV_per_atom": 3, "magnetic_order_without_4f_moments": "none"}, "run_times": {"this_property": ["Our DFT code, r²SCAN single point with Bader charges (22 atoms, 180 k-points): 48 s on 16 vCPUs (AMD EPYC)."]}}